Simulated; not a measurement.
{"material": "amorphous SiO₂/largely crystalline HfO₂ with an oxide layer of 50% Dy and 50% Ra", "family": "dipole layers between amorphous silica and largely crystalline hafnia", "design": {"dopant": "Dy", "codopant": "Ra", "share": 50}, "added_cations_1e14_per_cm2": {"Dy": 3.63, "Ra": 3.63}, "method": "Learned potentials made this structure. NEP89 quenched the two films, and PET-MAD relaxed them, and then, with every mass set to 25 u, melted the middle of the stack at 5000 K, held it at 3200 K for 4.5 ps, cooled it to 1400 K in 9 ps and then to 100 K, and relaxed it. r²SCAN in our DFT code at 500 eV (PAW, Γ point, dipole correction) then relaxed it for up to 12 steps, towards 0.12 eV/Å. Atoms tagged 0 stayed where the potentials put them, and those tagged 2 moved as one body. The undoped stacks' and crystalline oxides' values were calculated beforehand in our DFT code, with the same PAW files. A threshold shift is the vacuum step of a blank, which is the same stack with a layer of HfO₂, less this stack's. The learned potential is poor for open 4f shells, so it melted Y in place of Dy, and only the DFT relaxation tells the two apart. There Dy is trivalent, with its 4f electrons held in the core, so their levels are left out of the gap.", "check_against_measurements": "This method missed its check: for six elements, differences between mean shifts were 0.32 V off, where 0.25 was allowed and predicting no change gives 0.44. That supports a large change's direction, and not its size. The other quantities are unchecked. Measured with Dy alone, in other stacks: about −0.25 V from a 1 nm cap, of which an unknown share reached the interface (Van Elshocht et al., Journal of Vacuum Science and Technology B 27, 209, 2009). No measured shift was compared for Ra.", "limits": "There is no silicon channel, gate metal or fixed charge, and the layer was put at the interface by hand. The potentials have no explicit long-range electrostatics. PET-MAD's energies favour large dipoles more than r²SCAN's do, so it probably exaggerates differences between layers. The slab's free faces can set its gap. The melt's height is fixed by an assumed volume for each oxide, which the added thickness mostly repeats.", "note": "This is one small glass. Its step scatters from glass to glass by 0.6 to 1.2 V, depending on the layer, so only the mean of many is a prediction. A state's shares are as our DFT code divides it among the atoms, and another division would give other shares.", "caution": "Some of these results are doubtful; see the notes after them.", "zero_of_the_shifts": "The blank only adds HfO₂ to HfO₂, which should shift nothing, yet its vacuum step lies 0.26 ± 0.05 V from that of the stack with no layer, for an unknown cause. So the zero of these shifts is unsure by about that much, and those from the blank were mostly more negative than the measured ones.", "threshold_shift_of_all_cells_V": {"mean": -0.805, "standard_error": 0.084, "cells": 126, "mean_from_the_stack_with_no_layer": -0.534}, "r2SCAN": {"vacuum_step_hafnia_less_silica_eV": 0.152, "slab_gap_eV": 3.345, "highest_filled_state_shares": {"O": 0.86, "Si": 0.0, "Hf": 0.01, "Dy": 0.02, "Ra": 0.1}, "lowest_empty_state_shares": {"O": 0.62, "Si": 0.09, "Hf": 0.03, "Dy": 0.1, "Ra": 0.17}, "threshold_shift_V": -1.974, "largest_force_left_eV_per_angstrom": 0.071, "dopants": {"Dy": {"effective_coordination_number": 4.96, "oxygen_bond_angstrom": 2.229, "share_of_its_oxygens_on_Si": 0.44, "share_of_its_oxygens_on_Hf": 0.44}, "Ra": {"effective_coordination_number": 5.18, "oxygen_bond_angstrom": 2.753, "share_of_its_oxygens_on_Si": 0.21, "share_of_its_oxygens_on_Hf": 0.68}}, "Si_O_Si_bridges": 45, "oxygens_on_one_Si": 6, "O_O_bonds": 0}, "structure_from_the_learned_potentials": {"cell_angstrom": [10.5, 10.5, 30.0], "elements": "O O Si O O O O O O Si Si Si Si O O Si O Si O O O Si Si O O Si O O Si O O O O Si O Si Si O O Si O O O O O O O O Si O O O Si O O O O Si Si Si Si O Si Si O O O O O Si O O Hf O O Hf O Hf Hf O O O Hf Hf O O Hf O Hf O Hf O O O Hf O Hf O O O O O Hf O O O O O O O O O O O O O O O O Hf O O Hf Hf O O O Hf O O Hf Hf O O O Hf O O Hf Hf O Hf Hf Hf O Dy O O Ra Dy Ra O O O O O Dy Ra O Dy Ra O", "tags": "110010010100100011101110111010101001111001101001011001010110000100111010212121212121211122222212111112212222111211112111111211222211222212212122111111111111111111", "positions_angstrom": [[10.119, 2.41, 12.808], [4.317, 8.58, 10.084], [0.344, 5.976, 6.42], [9.718, 9.804, 5.608], [3.529, 3.35, 10.259], [4.152, 6.838, 8.106], [7.251, 0.693, 5.492], [9.907, 4.727, 11.253], [0.529, 8.757, 7.727], [6.997, 9.993, 11.609], [0.458, 9.596, 9.099], [3.5, 6.407, 6.68], [6.068, 5.919, 11.989], [6.832, 5.11, 6.97], [0.654, 3.058, 8.151], [5.507, 4.121, 6.838], [6.835, 10.207, 10.012], [9.643, 8.752, 11.525], [8.15, 5.632, 9.397], [6.113, 8.684, 8.112], [1.466, 2.044, 10.693], [5.078, 3.679, 9.962], [8.894, 5.941, 10.827], [4.323, 5.068, 6.223], [0.121, 9.427, 12.597], [3.166, 9.506, 10.713], [6.061, 5.251, 13.486], [5.189, 3.599, 8.346], [0.44, 2.071, 9.413], [5.562, 2.706, 5.966], [7.621, 6.241, 11.777], [8.28, 10.356, 7.696], [7.496, 0.928, 12.19], [6.818, 10.139, 8.379], [4.544, 0.043, 5.576], [3.094, 2.006, 11.018], [6.824, 4.089, 14.357], [5.696, 9.687, 12.534], [9.677, 9.488, 10.06], [5.759, 1.071, 6.129], [3.595, 9.379, 7.727], [5.09, 7.176, 12.147], [5.775, 2.436, 10.804], [9.48, 6.137, 7.349], [6.193, 4.248, 15.824], [8.721, 3.647, 7.7], [3.735, 7.748, 5.718], [1.72, 9.189, 10.077], [0.486, 8.895, 6.093], [9.555, 2.332, 10.2], [9.869, 7.204, 11.078], [1.92, 6.02, 6.897], [4.563, 8.34, 8.531], [7.874, 3.472, 11.839], [1.916, 9.595, 5.648], [5.526, 5.024, 10.738], [0.292, 7.362, 5.523], [4.637, 8.508, 12.97], [6.769, 2.343, 12.069], [8.717, 0.44, 6.224], [3.476, 9.358, 6.098], [0.119, 4.393, 5.941], [10.071, 3.192, 6.935], [9.451, 3.208, 11.574], [9.642, 1.796, 6.223], [0.574, 0.648, 8.723], [3.207, 9.144, 12.324], [3.156, 1.892, 12.607], [6.245, 2.705, 13.59], [8.234, 5.179, 7.837], [8.107, 8.921, 12.049], [5.866, 0.78, 7.726], [6.472, 5.929, 22.981], [4.566, 8.19, 14.532], [4.723, 7.043, 22.69], [6.428, 6.807, 19.018], [6.47, 4.556, 24.453], [4.703, 4.284, 20.363], [1.224, 3.266, 24.081], [6.313, 1.228, 16.902], [2.973, 4.557, 24.452], [4.382, 0.38, 18.74], [8.223, 8.516, 24.077], [2.91, 1.799, 19.244], [1.225, 9.771, 22.494], [2.88, 0.492, 20.851], [8.167, 4.184, 20.371], [9.924, 3.139, 20.12], [2.971, 5.929, 22.978], [2.972, 9.806, 24.453], [9.973, 0.683, 22.977], [9.972, 4.559, 24.454], [2.973, 2.116, 24.508], [6.473, 7.366, 24.506], [1.126, 9.621, 20.328], [1.224, 4.52, 22.497], [10.024, 6.92, 19.108], [10.014, 5.63, 20.836], [6.433, 3.107, 20.562], [3.074, 7.081, 17.081], [4.957, 8.164, 19.206], [8.221, 4.521, 22.498], [8.223, 3.265, 24.08], [9.926, 8.452, 20.498], [9.973, 2.118, 24.505], [2.972, 7.365, 24.503], [4.723, 1.794, 22.69], [9.973, 7.368, 24.505], [9.63, 0.578, 16.625], [4.663, 5.626, 18.816], [6.605, 6.66, 17.027], [8.221, 9.77, 22.493], [1.213, 1.257, 14.846], [10.039, 0.445, 20.872], [3.477, 4.582, 15.323], [6.405, 0.18, 20.678], [8.222, 7.045, 22.689], [3.0, 5.69, 20.816], [2.929, 3.164, 20.71], [6.383, 1.748, 18.784], [2.869, 8.492, 20.548], [6.42, 5.704, 20.816], [9.976, 1.896, 18.369], [6.472, 0.68, 22.98], [9.728, 6.628, 17.117], [4.59, 2.903, 18.74], [9.972, 9.809, 24.446], [1.224, 8.516, 24.077], [4.722, 9.767, 22.496], [1.224, 1.797, 22.69], [8.366, 9.83, 20.394], [1.186, 4.287, 20.36], [4.724, 4.518, 22.495], [6.473, 2.116, 24.506], [6.473, 9.807, 24.452], [4.723, 8.513, 24.079], [1.461, 3.05, 18.55], [8.222, 1.796, 22.689], [2.972, 0.68, 22.981], [3.026, 7.004, 19.125], [1.222, 7.046, 22.688], [4.53, 9.728, 20.366], [9.972, 5.931, 22.981], [4.724, 3.265, 24.079], [9.898, 3.27, 16.856], [1.177, 0.818, 12.802], [1.203, 0.514, 18.716], [3.55, 0.558, 10.413], [4.183, 2.204, 15.306], [4.707, 6.218, 15.821], [7.427, 9.487, 16.544], [1.159, 8.254, 18.71], [7.768, 8.373, 19.087], [8.295, 0.687, 18.912], [1.259, 5.742, 18.942], [8.413, 4.055, 14.636], [8.153, 4.869, 16.918], [1.435, 9.441, 16.406], [7.849, 3.189, 18.454], [9.689, 2.109, 15.089], [1.321, 5.047, 16.398], [8.244, 5.682, 19.01]]}, "structure_after_r2SCAN": {"cell_angstrom": [10.5, 10.5, 30.0], "elements": "O O Si O O O O O O Si Si Si Si O O Si O Si O O O Si Si O O Si O O Si O O O O Si O Si Si O O Si O O O O O O O O Si O O O Si O O O O Si Si Si Si O Si Si O O O O O Si O O Hf O O Hf O Hf Hf O O O Hf Hf O O Hf O Hf O Hf O O O Hf O Hf O O O O O Hf O O O O O O O O O O O O O O O O Hf O O Hf Hf O O O Hf O O Hf Hf O O O Hf O O Hf Hf O Hf Hf Hf O Dy O O Ra Dy Ra O O O O O Dy Ra O Dy Ra O", "tags": "110010010100100011101110111010101001111001101001011001010110000100111010212121212121211122222212111112212222111211112111111211222211222212212122111111111111111111", "positions_angstrom": [[9.79, 2.38, 12.775], [4.293, 8.666, 10.057], [0.344, 5.976, 6.42], [9.718, 9.804, 5.608], [3.368, 3.312, 10.234], [4.152, 6.838, 8.106], [7.251, 0.693, 5.492], [9.678, 4.677, 11.277], [0.529, 8.757, 7.727], [6.875, 9.964, 11.592], [0.458, 9.596, 9.099], [3.5, 6.407, 6.68], [5.845, 5.876, 11.889], [6.832, 5.11, 6.97], [0.654, 3.058, 8.151], [5.507, 4.121, 6.838], [6.797, 10.249, 9.997], [9.55, 8.731, 11.476], [8.08, 5.654, 9.372], [6.113, 8.684, 8.112], [1.268, 2.091, 10.732], [4.925, 3.61, 9.932], [8.724, 5.928, 10.854], [4.323, 5.068, 6.223], [-0.007, 9.421, 12.557], [3.088, 9.516, 10.706], [5.653, 5.15, 13.304], [5.189, 3.599, 8.346], [0.334, 2.072, 9.408], [5.562, 2.706, 5.966], [7.414, 6.218, 11.752], [8.28, 10.356, 7.696], [7.299, 0.891, 12.249], [6.818, 10.139, 8.379], [4.544, 0.043, 5.576], [2.888, 2.009, 11.062], [6.22, 3.993, 14.275], [5.574, 9.58, 12.462], [9.64, 9.434, 9.999], [5.759, 1.071, 6.129], [3.595, 9.379, 7.727], [4.882, 7.142, 12.008], [5.569, 2.327, 10.739], [9.48, 6.137, 7.349], [5.441, 4.185, 15.656], [8.721, 3.647, 7.7], [3.735, 7.748, 5.718], [1.682, 9.114, 10.043], [0.486, 8.895, 6.093], [9.394, 2.318, 10.11], [9.736, 7.158, 11.11], [1.92, 6.02, 6.897], [4.563, 8.34, 8.531], [7.598, 3.398, 11.745], [1.916, 9.595, 5.648], [5.374, 4.991, 10.614], [0.292, 7.362, 5.523], [4.479, 8.433, 12.908], [6.501, 2.273, 12.052], [8.717, 0.44, 6.224], [3.476, 9.358, 6.098], [0.119, 4.393, 5.941], [10.071, 3.192, 6.935], [9.18, 3.156, 11.513], [9.642, 1.796, 6.223], [0.574, 0.648, 8.723], [3.086, 9.102, 12.283], [2.88, 1.873, 12.646], [5.79, 2.594, 13.478], [8.234, 5.179, 7.837], [8.004, 8.898, 11.948], [5.866, 0.78, 7.726], [5.448, 5.808, 22.876], [4.383, 8.102, 14.456], [3.699, 6.921, 22.585], [5.454, 6.698, 18.946], [5.447, 4.435, 24.348], [3.704, 4.177, 20.241], [0.2, 3.144, 23.976], [5.353, 1.063, 16.854], [1.95, 4.435, 24.347], [3.373, 0.268, 18.664], [7.199, 8.394, 23.972], [1.926, 1.697, 19.172], [0.202, 9.65, 22.389], [1.869, 0.382, 20.762], [7.157, 4.059, 20.275], [8.913, 3.038, 20.03], [1.948, 5.808, 22.873], [1.948, 9.685, 24.348], [8.949, 0.561, 22.872], [8.949, 4.438, 24.348], [1.949, 1.994, 24.402], [5.449, 7.244, 24.401], [0.126, 9.518, 20.232], [0.2, 4.399, 22.392], [9.061, 6.821, 19.018], [9.047, 5.526, 20.738], [5.419, 2.991, 20.476], [2.178, 7.116, 16.96], [3.968, 8.036, 19.158], [7.197, 4.399, 22.393], [7.199, 3.144, 23.975], [8.92, 8.359, 20.382], [8.949, 1.996, 24.4], [1.948, 7.244, 24.398], [3.699, 1.673, 22.585], [8.949, 7.247, 24.4], [8.784, 0.526, 16.494], [3.679, 5.519, 18.68], [5.722, 6.547, 16.989], [7.197, 9.649, 22.388], [0.643, 1.258, 14.917], [9.033, 0.342, 20.775], [2.646, 4.69, 15.204], [5.401, 0.083, 20.576], [7.198, 6.924, 22.584], [1.992, 5.584, 20.694], [1.956, 3.058, 20.632], [5.409, 1.61, 18.699], [1.87, 8.386, 20.453], [5.407, 5.582, 20.72], [9.038, 1.78, 18.303], [5.448, 0.558, 22.875], [8.747, 6.62, 17.034], [3.601, 2.795, 18.616], [8.948, 9.687, 24.341], [0.2, 8.394, 23.972], [3.698, 9.646, 22.391], [0.2, 1.676, 22.585], [7.357, 9.736, 20.292], [0.2, 4.194, 20.235], [3.7, 4.397, 22.39], [5.45, 1.994, 24.401], [5.45, 9.685, 24.347], [3.699, 8.392, 23.974], [0.472, 2.936, 18.525], [7.199, 1.675, 22.584], [1.948, 0.558, 22.876], [2.034, 6.919, 19.012], [0.198, 6.924, 22.583], [3.527, 9.614, 20.267], [8.948, 5.81, 22.876], [3.7, 3.143, 23.974], [9.027, 3.186, 16.833], [0.886, 0.889, 12.899], [0.208, 0.406, 18.64], [3.365, 0.584, 10.427], [3.452, 2.295, 15.424], [3.866, 6.242, 15.804], [6.585, 9.305, 16.477], [0.193, 8.146, 18.647], [6.741, 8.274, 19.04], [7.335, 0.577, 18.798], [0.274, 5.627, 18.788], [7.788, 3.986, 14.615], [7.286, 4.779, 16.878], [0.482, 9.33, 16.372], [6.827, 3.108, 18.356], [9.053, 2.04, 15.048], [0.378, 5.093, 16.142], [7.282, 5.586, 18.955]]}, "notes_on_the_results": {"known_limit": "Where our DFT code holds a lanthanide's 4f shell in the core, it uses pslibrary's PAW files with an added f projector. That projector was set by agreement with VASP, so a repeat in VASP isn't wholly independent. "}, "run_times": ["melt and quench of 2 cells with the learned potential PET-MAD, 64 runs (162 atoms): 3,016 to 5,166 s each on 4 vCPUs (AMD EPYC, Intel Xeon).", "r²SCAN relaxation in our DFT code, 126 runs (162 atoms): 286 to 3,027 s each on 16 vCPUs (AMD EPYC, Intel Xeon).", "HSE06 single point in our DFT code, 4 runs (162 atoms): 567 to 840 s each on 16 vCPUs (AMD EPYC)."]}